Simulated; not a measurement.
{"formula": "CsGeTaSe5", "space_group": "P-1", "property": "relaxed structure and formation energy", "method": {"name": "r²SCAN+rVV10", "program": "dft"}, "notes": ["The values with spin–orbit coupling rest on a further run, with no atom moved. All the others leave it out.", "The hull is built from a list of measured and predicted phases of these elements, in the same method. Most of those were relaxed by a learned potential and then loosely by DFT, which in a few left the potential's cell as it was.", "In our tests the cohesive energies of 22 transition metals missed by 0.4 eV per atom on average, and a compound carries its elements' errors in proportion.", "A label such as Se1 counts that element's sites, in the structure's order.", "Our list of phases has no other structure of this formula, so none was compared."], "caution": "Some of these results are doubtful; see the notes after them.", "structure": {"cell": {"a": 7.329, "b": 7.367, "c": 9.493, "alpha": 70.82, "beta": 78.05, "gamma": 74.62}, "sites": [["Cs", "2i", 0.0861, 0.379, 0.3198], ["Ge", "2i", 0.4786, 0.7064, 0.3787], ["Ta", "2i", 0.2606, 0.9727, 0.9964], ["Se", "2i", 0.067, 0.7649, 0.9653], ["Se", "2i", 0.1864, 0.8797, 0.2925], ["Se", "2i", 0.2803, 0.115, 0.7035], ["Se", "2i", 0.4259, 0.6186, 0.6486], ["Se", "2i", 0.4272, 0.2557, 0.9931]], "relaxed_in": "r²SCAN+rVV10", "before_relaxation": {"source": "a calculated one from the Open Quantum Materials Database", "space_group": "P-1", "cell": {"a": 7.375, "b": 7.754, "c": 9.954, "alpha": 68.1, "beta": 77.35, "gamma": 74.77}, "sites": [["Cs", "2i", 0.1053, 0.3534, 0.313], ["Ge", "2i", 0.4769, 0.7023, 0.3745], ["Ta", "2i", 0.2605, 0.9728, 0.997], ["Se", "2i", 0.0646, 0.7759, 0.9666], ["Se", "2i", 0.1826, 0.8675, 0.2869], ["Se", "2i", 0.2844, 0.1133, 0.7109], ["Se", "2i", 0.4199, 0.6147, 0.6405], ["Se", "2i", 0.4267, 0.248, 0.9844]]}}, "values": {"formation_energy_eV_per_atom": -0.857, "energy_above_hull_meV_per_atom": 0, "cohesive_energy_eV_per_atom": 4.19, "band_gap_eV": 0.71, "gap_is_direct": false, "least_direct_gap_eV": 0.73, "density_g_per_cm3": 5.61, "volume_Å3_per_atom": 28.92, "magnetic_order": "none", "formation_energy_with_spin_orbit_eV_per_atom": -0.857, "band_gap_with_spin_orbit_eV": 0.64, "least_direct_gap_with_spin_orbit_eV": 0.64, "dimensions_of_bonding": 3, "is_polar": false, "nearest_neighbours_Å": {"Ge–Se": 2.33, "Ta–Se": 2.45, "Cs–Se": 3.62}, "neighbours": {"Cs": "10 Se at 3.62 to 3.94 Å", "Ge": "4 Se at 2.33 to 2.40 Å [GeSe₄ tetrahedron, angles 98 to 114°]", "Ta": "6 Se at 2.45 to 2.70 Å [TaSe₆ octahedron, angles 78 to 100°]", "Se1": "2 Ta at 2.46 and 2.70 Å (92° apart) and 2 Cs at 3.62 and 3.67 Å", "Se2": "1 Ge at 2.34 Å, 1 Ta at 2.64 Å (Ge–Se–Ta 105°) and 3 Cs (1 at 3.64, 1 at 3.87 and 1 at 3.94 Å)", "Se3": "1 Ge at 2.33 Å, 1 Ta at 2.62 Å (Ge–Se–Ta 107°) and 2 Cs at 3.89 and 3.94 Å", "Se4": "2 Ge at 2.39 and 2.40 Å (82° apart) and 2 Cs at 3.65 and 3.70 Å", "Se5": "2 Ta at 2.45 and 2.67 Å (91° apart) and 1 Cs at 3.76 Å"}, "shortest_distances_of_other_pairs_Å": {"Ge–Ge": 3.14, "Ta–Ta": 3.65, "Ge–Ta": 3.95}, "lowest_mixture_of_other_formulas": [{"formula": "CsTaSe3", "space_group": "Pnma", "share_of_atoms": 0.625, "formation_energy_eV_per_atom": -1.178, "structure_is_from": "the Materials Project"}, {"formula": "GeSe2", "space_group": "I-42d", "share_of_atoms": 0.375, "formation_energy_eV_per_atom": -0.301, "structure_is_from": "the Materials Project"}], "energy_above_that_mixture_meV_per_atom": -8}, "notes_on_the_results": {"notes": ["DFT reaches this structure both by itself and after a learned potential has taken the relaxation's first steps. No distortion of lower symmetry was looked for, except any that an order of spins or orbitals brings, so the crystal may be unstable against one.", "Through its 4 Se, Ge shares an edge with 1 Ge, and corners with 2 Ta. Through its 6 Se, Ta shares edges with 2 Ta, and corners with 2 Ge. That count leaves out Cs.", "The formation energy is relative to bcc Cs, diamond Ge, bcc Ta and trigonal Se.", "No moments survive from a start with parallel spins.", "The band gap is indirect, from a point near k = (0.19, 0.02, 0.05) to the zone-boundary point k = (0, 0, 0.5). The least direct gap lies at Γ. Here k is in the reciprocal axes of the conventional cell.", "At its size, the gap in r²SCAN+rVV10 is typically 20 to 40% too narrow, by our tests, and can be under half the real one."], "on_the_method": {"known_error": "On compounds with a large volume per atom in our tests, it missed measured formation enthalpies by 0.06 eV per atom and volumes by 1.7% on average. Its competing phases and elements may have used any of our builds. Put on one zero, their energies agreed within 0.13 meV per atom in nine of ten, but about one magnetic run in fifty ended in another state."}}, "run_times": {"relaxation_and_ground_state": ["The learned potential PET-MAD, first guess at the structure, which DFT may not use (16 atoms): 19 s on 4 vCPUs (AMD EPYC).", "r²SCAN+rVV10 single point, 6 runs (16 atoms): from 4 s (32 k-points) to 23 s (3×3×3 k-mesh, spin-polarised) on 16 vCPUs, summing to 81 s.", "r²SCAN+rVV10 relaxation, 3 runs (16 atoms): from 10 s (3×3×3 k-mesh, 2 steps) to 36 s (48 k-points, 8 steps) on 16 vCPUs (Intel Xeon), summing to 62 s.", "r²SCAN+rVV10 single point with band energies, 2 runs (16 atoms, 60 k-points): 29 s (bands at 45 k-points) and 67 s (bands at 185 k-points) on 16 vCPUs (Intel Xeon).", "r²SCAN+rVV10+SOC single point with band energies (16 atoms, 32 k-points, bands at 14 k-points): 42 s on 16 vCPUs (Intel Xeon).", "Together these used 76 vCPU-minutes."]}}